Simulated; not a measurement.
{"formula": "NpOSe", "space_group": "P4/nmm", "property": "optical response and colour of a metal", "method": {"name": "r²SCAN", "program": "dft", "known_error": "In our tests on 21 metals, its reflectance near 633 nm missed the measured one by 4 percentage points in the median, but by 19 to 28 in copper, TiN and AuAl₂, and in an earlier test by 38 in VN."}, "notes": ["The spectrum is that of independent particles, without local fields or spin–orbit coupling. The free electrons' damping isn't calculated, but taken as 0.1 eV. The transitions between bands are smeared by 0.1 eV, and their lifetimes, which would smooth peaks and dips, are left out.", "A reflectance is a flat surface's at normal incidence, and the colour is that of its mirror reflection in daylight. They and ε are means over polarisations. The film is free-standing and has that mean ε, and the sunlight is AM1.5G. The sphere is far smaller than the wavelength, and a value for a range is a mean over photon energy.", "The remaining notes are on the crystal's structure and ground state.", "A partly filled 5f shell has several states in r²SCAN, and a calculation can end in one that is up to 0.1 eV per atom above the lowest, with another gap and another ranking of the magnetic orders.", "The ground state's moments on neptunium are the spins alone, without the orbital moments that spin–orbit coupling brings. The real moments on neptunium, and their order, may be quite different, or they may vanish.", "r²SCAN puts the filled 5f levels of neptunium too high and the empty ones too low, which can close a gap, and then makes its magnetic order unreliable.", "Without a U, r²SCAN can turn an insulating oxide or halide with moments into a metal.", "r²SCAN can give a metal moments that are too large, or that the real one lacks, and can choose the wrong order."], "caution": "Some of these results are doubtful; see the notes after them.", "structure": {"origin_choice": 2, "cell": {"a": 3.887, "c": 7.033}, "sites": [["Np", "2c", 0.25, 0.25, 0.1836], ["O", "2a", 0.75, 0.25, 0], ["Se", "2c", 0.25, 0.25, 0.6341]], "relaxed_in": "r²SCAN", "starting_structure": "a measured one from the Crystallography Open Database"}, "values": {"unscreened_plasma_energy_of_free_electrons_eV": null, "polarisation_of_plasmon_and_onset": "none, as they are those of the mean ε", "lowest_plasmon_eV": null, "interband_onset_eV": null, "reflectance_percent": {"450 nm": 32, "550 nm": 34, "633 nm": 34, "650 nm": 33}, "permittivity_at_633_nm": {"ε1": 8.3, "ε2": 8.1}, "interband_ε2": {"0.5 eV": 7.4, "0.75 eV": 8.5, "1 eV": 8.3, "1.25 eV": 7.9, "1.5 eV": 8.5, "2 eV": 8.1, "3 eV": 7.7, "5 eV": 4.3}, "colour_CIELAB": {"L*": 65, "a*": -1, "b*": 2, "C*": 3}, "sunlight_absorbed_by_an_opaque_piece_percent": 66, "daylight_through_a_10_nm_film_percent": 44, "width_of_hyperbolic_range_eV": null, "absorption_of_a_small_sphere_in_water_um2_per_um3": {"400 to 700 nm": 13, "700 to 1350 nm": 4.5}, "mean_interband_ε2_from_800_to_2500_nm": 8.2}, "ground_state": {"method": "r²SCAN", "program": "dft", "energy_above_hull_meV_per_atom": 0, "magnetic_order": "ferromagnetic", "kind_of_order_is_decided_in_this_method": false}, "notes_on_the_results": {"notes": ["In this method it is a semimetal, whose few free carriers depend on how the Fermi level is smeared. Their plasma energy comes out about 0.7 eV (0.8 across c and 0.1 along c), which is too rough to count as a value, and the plasmon gets none either.", "Up to 8 eV, the mean ε₂ of the transitions between bands has local peaks of 8.7 at 2.3 eV and 9.3 at 6.5 eV. It is already over 1 at 0.3 eV, the lowest energy that is looked at, so no onset is given.", "At 633 nm, depending on the polarisation, the reflectance runs from 31 to 36%, a contrast of 5 points.", "Between 0.5 and 5 eV, a small sphere of it in water absorbs with its most prominent peak at 3.66 eV, where its cross-section for each volume is 28 μm² per μm³ and ε is 2.7 + 4.8i for the polarisation that absorbs most. The sphere's plasmon needs ε₁ near −3.5 and a small ε₂.", "From 7.20 eV to 8 eV, the highest that is looked at, ε₁ is negative for one polarisation and positive for another. But to count as hyperbolic it has to be larger in size than ε₂ in both, and no such range is 0.05 eV wide. Within that stretch it comes nearest at 7.63 eV, where ε is 0.58 + 8.1i across c and −0.54 + 6.6i along c.", "These are the figures of the magnetic order that is given, and can change much with that order. The plasma energy and colour can be far off if the moments are false. Correlation, which makes the electrons of a narrow f band heavier, is left out, so the real plasma energies are probably lower. Its magnetic order, with its orbitals, has less symmetry than the structure, and so adds to any difference between polarisations. Domains, or warmth, would average that part out. r²SCAN misplaces the f levels of Np, so the transitions from or to them are unreliable.", "The order of its spins splits polarisations that the structure makes alike, so its contrast between polarisations and any hyperbolic range may owe something to that order, and aren't given as values.", "The remaining notes are on the crystal's structure and ground state.", "The magnetic order is undecided, since the lowest states are too close to rank with confidence.", "A distortion to a lower symmetry strains the crystal by up to 0.3% and shifts atoms by up to 0.02 Å, which is averaged out in the structure that is given."]}, "run_times": {"this_property": ["r²SCAN single point with independent-particle optics (6 atoms, 810 k-points, 56 empty bands, spin-polarised): 65 min on 4 vCPUs (AMD EPYC)."]}}